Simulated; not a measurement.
{"formula": "MgPt4CuGa2", "space_group": "R-3m", "property": "orbital make-up of the electronic states", "method": {"name": "r²SCAN, with Löwdin's projections of the states", "program": "our DFT code", "known_error": "In our tests on 61 crystals, our DFT code and VASP agreed within 0.05 eV on a centre and 1 point on a share nine times in ten, but another choice of orbitals often changes a share by 10 to 60% of itself, and typically moves a centre by 0.1 eV, or by 0.3 for an early metal's d and 0.7 for a metal's p."}, "notes": ["Our DFT code projects the states on free atoms' orbitals, made orthogonal by Löwdin's method, and our own script averages over energy, so counts and shares are approximate.", "A shell's centre is the mean energy of the middle 80% of its filled states, over all its element's atoms, and its marks are the means around their 10% and 90% points. Its count includes its share of the bonds, so a formally empty shell has one too.", "Energies are from the Fermi level, and states are counted down to −12 eV, or −17 for Ga 4s and Ga 4p. A shell may have gaps between its marks, so its centre is a mean and needn't be a level. Weight in a distant band can pull a mark far out, and the centre too.", "Densities of states are of both spins, and are converged to about 5%, except beside narrow peaks and in dips. Those at the Fermi level are averaged over about 0.1 eV, so beside a steep edge they take in its tail.", "The rest of the states lies in shells that aren't named, such as most elements' outer s, or in no orbital, as between the atoms. Most metals' empty p shells aren't projected on, so their neighbours' counts and shares take in part of that weight.", "These states are calculated without spin–orbit coupling, which would split Pt 5d."], "values": {"filled_shells": {"Pt 5d": {"electrons_per_atom": 9.2, "centre_eV": -3.75, "lower_mark_eV": -5.8, "upper_mark_eV": -1.6}, "Cu 3d": {"electrons_per_atom": 9.7, "centre_eV": -2.7, "lower_mark_eV": -4.6, "upper_mark_eV": -1.5}, "Ga 4s": {"electrons_per_atom": 1.2, "centre_eV": -7.98, "lower_mark_eV": -10.0, "upper_mark_eV": -2.7}, "Ga 4p": {"electrons_per_atom": 2.5, "centre_eV": -4.72, "lower_mark_eV": -7.5, "upper_mark_eV": -1.1}}, "states_at_the_fermi_level_per_eV_per_atom": 0.42, "mean_states_per_eV_per_atom_in_ranges_from_the_fermi_level": {"−1.5 to 0 eV": 0.44, "−0.3 to 0 eV": 0.52, "0 to 0.3 eV": 0.39, "0 to 1.5 eV": 0.31}, "shares_at_the_fermi_level_percent": {"Pt 5d": 51, "Ga 4p": 23, "Ga 4s": 4, "Cu 3d": 4, "the rest": 19}, "states_at_the_fermi_level_per_eV_per_atom_of_its_element": {"Pt 5d": 0.43, "Cu 3d": 0.13, "Ga 4s": 0.071, "Ga 4p": 0.38}}, "structure": {"cell": {"a": 4.338, "c": 21.263}, "sites": [["Mg", "3a", 0, 0, 0], ["Pt", "6c", 0, 0, 0.1263], ["Pt", "6c", 0, 0, 0.377], ["Cu", "3b", 0, 0, 0.5], ["Ga", "6c", 0, 0, 0.2496]], "relaxed_in": "r²SCAN", "starting_structure": "a calculated one from the Alexandria database"}, "ground_state": {"method": "r²SCAN", "program": "our DFT code", "energy_above_hull_meV_per_atom": 70, "magnetic_order": "none"}, "notes_on_the_results": {"notes": ["Within 1.5 eV of the Fermi level the density of states, per eV and atom and averaged over about 0.1 eV, is highest (0.90) at −1.45 eV. Within 1.5 eV of the Fermi level it is lowest (0.18) at −0.70 eV."]}, "run_times": {"this_property": ["Our DFT code, r²SCAN single point with density of states (8 atoms, 10×10×10 k-mesh, 18×18×18 k-mesh for the density of states): 27 s on 16 vCPUs (AMD EPYC)."]}}